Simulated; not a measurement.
{"formula": "Sr4MnTaO8", "space_group": "Cmmm", "property": "band gap and magnetic moments under pressure", "method": {"name": "r²SCAN+U (U = 1.7 eV on Mn), from cells of slightly less and more volume with the shape and atoms relaxed, at 0 K", "program": "dft", "known_error": "In our tests of r²SCAN on nine mostly stiff crystals without moments, the gap's dE/d ln V was on average 1.0 eV from the measured one and its dE/dP 7 meV per GPa, though a soft crystal's error per GPa can be many times that, and those tests say nothing of a magnet's slopes."}, "notes": ["The slopes leave out spin–orbit coupling, which can change them.", "The remaining notes are on the crystal's structure and ground state.", "In our tests on oxides, the gap in r²SCAN with a U missed measured ones by 0.5 eV on average, and was about as often too wide as too narrow.", "r²SCAN+U can choose the wrong magnetic order, or give one to a crystal that really has none."], "caution": "Some of these results are doubtful; see the notes after them.", "structure": {"cell": {"a": 5.663, "b": 12.419, "c": 5.65}, "sites": [["Sr", "4i", 0, 0.3537, 0], ["Sr", "4j", 0, 0.1425, 0.5], ["Mn", "2a", 0, 0, 0], ["Ta", "2c", 0.5, 0, 0.5], ["O", "4i", 0, 0.1566, 0], ["O", "4j", 0, 0.3376, 0.5], ["O", "8o", 0.2557, 0, 0.2554]], "relaxed_in": "r²SCAN+U (U = 1.7 eV on Mn)", "starting_structure": "a guess, made by putting other elements into another crystal's structure, and relaxing or resizing it with learned potentials"}, "values": {"gap_slope_with_pressure_meV_per_GPa": -14.5, "gap_slope_with_log_volume_eV": 1.85, "least_direct_gap_slope_with_log_volume_eV": 1.85, "log_moment_slope_with_log_volume": 0.16, "hydrostatic_bulk_modulus_GPa": 128}, "ground_state": {"method": "r²SCAN+U", "program": "dft", "energy_above_hull_meV_per_atom": 0, "band_gap_eV": 1.01, "band_gap_with_spin_orbit_eV": 1.02, "magnetic_order": "antiferromagnetic"}, "notes_on_the_results": {"notes": ["With 2% less and more volume (steps of 0.02 in ln V), and the shape and atoms relaxed, in the same magnetic order, the pressure changes by +2.68 and −2.43 GPa, which is a bulk modulus of 128 GPa. Each 1% of volume changes a by 0.35%, b by 0.29% and c by 0.36%.", "The r²SCAN+U gap changes by −38 meV when squeezed and by +36 meV when stretched, so dE/d ln V is 1.85 eV and dE/dP is −14.5 meV per GPa.", "The least direct gap changes by −38 meV when squeezed and by +36 meV when stretched, so its dE/d ln V is 1.85 eV and its dE/dP is −14.5 meV per GPa.", "The integral of the spin density's size, which is 0.30 μB per atom, changes by −0.31% when squeezed and by +0.31% when stretched, so d ln m/d ln V is 0.16.", "Its elastic constants didn't settle whether the structure is mechanically stable, and these results are for it with its symmetry kept."]}, "run_times": {"this_property": ["r²SCAN+U relaxation in a fixed cell, 7 runs (28 atoms, 120 k-points, spin-polarised): from 46 s (1 step) to 92 s (4 steps) on 16 vCPUs (AMD EPYC), summing to 8.2 min.", "r²SCAN+U single point with band energies, 3 runs (28 atoms, 120 k-points, bands at 48 k-points, spin-polarised): 47 to 49 s each on 16 vCPUs (AMD EPYC), summing to 2.4 min.", "Together these used 2.8 vCPU-hours."]}}